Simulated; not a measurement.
{"formula": "Ca2ScAu4Ga3", "space_group": "P-4m2", "property": "Mössbauer parameters", "of": {"nucleus": "197Au"}, "method": {"name": "r²SCAN", "program": "dft", "known_error": "Those of linear gold(I) were 11 to 38% too small, and those of square-planar gold(III) up to 1.9 mm/s off, most of all where the measured one is near zero."}, "notes": ["Spin–orbit coupling is left out, which can move the gradients at and beside Au. In our tests it moved some heavy elements' by next to nothing, and Bi's in Bi₂Se₃ by over half.", "The line was fitted to shifts from −1.47 to +2.45 mm/s, so one outside that range may be further off."], "caution": "Some of these results are doubtful; see the notes after them.", "values": {"sites": {"Au1": {"isomer_shift_mm_per_s": null, "quadrupole_splitting_mm_per_s": 0.4, "Vzz_1e21_V_per_m2": 3.79, "asymmetry": 0, "Vzz_axis": "along c"}, "Au2": {"isomer_shift_mm_per_s": null, "quadrupole_splitting_mm_per_s": 0.74, "Vzz_1e21_V_per_m2": 7.02, "asymmetry": 0, "Vzz_axis": "along c"}, "Au3": {"isomer_shift_mm_per_s": null, "quadrupole_splitting_mm_per_s": 2.8, "Vzz_1e21_V_per_m2": 26.3, "asymmetry": 0.08, "Vzz_axis": "at right angles to c"}}}, "structure": {"cell": {"a": 4.345, "c": 11.13}, "sites": [["Ca", "2g", 0, 0.5, 0.2689], ["Sc", "1a", 0, 0, 0], ["Au", "1c", 0.5, 0.5, 0.5], ["Au", "1d", 0, 0, 0.5], ["Au", "2g", 0, 0.5, 0.8513], ["Ga", "1b", 0.5, 0.5, 0], ["Ga", "2g", 0, 0.5, 0.6274]], "relaxed_in": "r²SCAN", "starting_structure": "a calculated one from the Alexandria database"}, "ground_state": {"method": "r²SCAN", "program": "dft", "energy_above_hull_meV_per_atom": 99, "magnetic_order": "none"}, "notes_on_the_results": {"notes": ["The parameters are for atoms at rest. Velocities are for the γ ray of 77.3 keV. The splitting has the sign of eQVzz, for the ground level's tabulated quadrupole moment Q of +547 mb (Stone, IAEA, INDC(NDS)-0833, 2021). A site's number counts its element's sites in the structure's order.", "At Au1 the isomer shift comes out as +3.45 mm/s.", "At Au1, a coarser mesh of k-points changes the quadrupole splitting by 0.04 mm/s.", "At Au2 the isomer shift comes out as +3.36 mm/s.", "At Au3 the isomer shift comes out as +5.72 mm/s.", "By Löwdin's projections in the DFT code, Au1's d orbitals hold 9.61 electrons, and dxy + dx²−y² − (dxz + dyz)/2 − dz² is +0.01, with z along the axis of Vzz; Au2's d orbitals hold 9.62 electrons, and dxy + dx²−y² − (dxz + dyz)/2 − dz² is +0.01, with z along the axis of Vzz; Au3's d orbitals hold 9.56 electrons, and dxy + dx²−y² − (dxz + dyz)/2 − dz² is 0.00, with z along the axis of Vzz. These counts move charge from anions to cations, so they compare only between sites with like neighbours, and to about 0.03 electron. A positive imbalance makes Vzz more positive, but uneven p orbitals, which aren't counted, often outweigh it.", "The isomer shift is against a source in Pt, from the density at the nucleus by a straight line that is fitted to the measured shifts of 12 sites. It misses those by nearly a fifth of their range, so the shift isn't given as a value."]}, "run_times": {"this_property": ["r²SCAN single point with electric field gradients (10 atoms, 1,960 k-points): 3.5 min on 4 vCPUs (Intel Xeon).", "r²SCAN single point with electric field gradients on a coarser k-mesh as a check (10 atoms, 968 k-points): 64 s on 4 vCPUs (Intel Xeon).", "r²SCAN single point (10 atoms, 384 k-points): 69 s on 4 vCPUs (Intel Xeon).", "Together these used 23 vCPU-minutes."]}}